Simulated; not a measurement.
{"formula": "EuIn2", "space_group": "P6_3/mmc", "property": "magnetic ordering temperature, exchange couplings and magnons", "method": {"name": "r²SCAN+U (U = 5.4 eV on Eu) linear response, with a classical Monte Carlo", "program": "The DFT code and UppASD 6.0.2"}, "notes": ["These values belong to the calculated collinear order, which may well not be the real one, and another order would have others.", "The spins are turned slightly, with all the electrons free to relax, and the energy is mapped on E = −Σ J e·e over pairs of unit vectors, so a positive J favours parallel spins.", "The model leaves out anisotropy, which can hold a collinear order against a small gain.", "The Curie–Weiss temperature is much rougher than an ordering temperature, and can have the wrong sign where couplings compete.", "A coupling's neighbours are the number of such pairs that an atom of its first site has, on average.", "The remaining notes are on the crystal's structure and ground state.", "r²SCAN puts Eu's filled 4f levels too high, which narrows the gap of a compound of divalent Eu or closes it, and its volume can be 5% too small.", "r²SCAN can choose the wrong magnetic order in a metal."], "caution": "Some of these results are doubtful; see the notes after them.", "values": {"curie_temperature_K": null, "mean_field_temperature_K": null, "curie_weiss_temperature_K": -1.8, "model_keeps_the_order": false, "magnon_bandwidth_meV": null, "mean_spins_with_what_they_induce_μB": {"Eu": 7.05}, "chief_couplings": [{"pair": "Eu–Eu", "distance_Å": 3.92, "neighbours": 2, "J_meV": 3.02}, {"pair": "Eu–Eu", "distance_Å": 4.99, "neighbours": 6, "J_meV": -0.5}, {"pair": "Eu–Eu", "distance_Å": 6.34, "neighbours": 12, "J_meV": 0.44}, {"pair": "Eu–Eu", "distance_Å": 7.84, "neighbours": 2, "J_meV": 0.5}, {"pair": "Eu–Eu", "distance_Å": 9.29, "neighbours": 12, "J_meV": -0.25}, {"pair": "Eu–Eu", "distance_Å": 9.49, "neighbours": 6, "J_meV": -0.62}, {"pair": "Eu–Eu", "distance_Å": 9.49, "neighbours": 6, "J_meV": 0.04}]}, "structure": {"cell": {"a": 4.989, "c": 7.838}, "sites": [["Eu", "2b", 0, 0, 0.25], ["In", "4f", "1/3", "2/3", 0.0453]], "relaxed_in": "r²SCAN", "starting_structure": "a measured one from the Crystallography Open Database"}, "ground_state": {"method": "r²SCAN", "program": "dft", "energy_above_hull_meV_per_atom": 0, "magnetic_order": "ferromagnetic"}, "notes_on_the_results": {"notes": ["Europium's couplings are weak, so they can be sensitive to the PAW data, to the U, and to the orbitals on which that acts, which here are orthogonalised pseudo-atomic ones.", "In this calculation it is a metal.", "All of one atom's couplings add up to: Eu −0.47 meV. The model fades them out between 12 and 24 Å, and each sum is of the faded ones, though the chief couplings are given whole. Couplings that aren't listed change these sums markedly.", "Cooled in UppASD, the model ends in a spiral with a period of about 12 Å, 5.5 meV per spin below this order. In that state the Eu–Eu pairs at 6.34 Å that are parallel in this order have a mean cosine of −0.13, and the Eu–Eu pairs at 9.49 Å that are parallel in this order have a mean cosine of −0.44.", "In a classical Monte Carlo (UppASD) the cooled state orders at 24 K, against 40 K in mean field. Since that state isn't the collinear order that was calculated, neither of its temperatures is given as a value. Couplings from small turns may not hold so far from the calculated order, so they suggest only that turning some spins would lower it.", "The response is on a k-mesh of 700 points, with a smearing of 0.1 eV.", "A metal's distant couplings converge slowly. In our test on 142 metals of up to 16 atoms, by the force theorem, a k-mesh 1.5 times as fine, with the couplings faded out by 36 Å, changed the mean-field temperature by a median 1%. It changed those stiffnesses and magnon speeds that we would give as values by a median 3%, and one in ten by over 14%, and it reversed the order's stability against small turns in 9 of the metals.", "The remaining notes are on the crystal's structure and ground state.", "Learned potentials relaxed some other structures of this formula and put them higher, and DFT didn't calculate them, so one may still be lower."]}, "run_times": {"this_property": ["r²SCAN+U single point (6 atoms, 144 k-points, spin-polarised, light settings): 10 s on 4 vCPUs (AMD EPYC).", "r²SCAN+U single point with exchange couplings (6 atoms, 700 k-points, spin-polarised): 10 min on 16 vCPUs (Intel Xeon).", "UppASD, classical Heisenberg Monte Carlo temperature scan with the model's ground state (2 spins and 696 couplings per cell, supercells of some thousands of spins): 3.8 min on 2 vCPUs (Intel Xeon).", "Together these used 2.9 vCPU-hours."]}}